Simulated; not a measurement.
{"formula": "LaAgSb2", "space_group": "P4/nmm", "property": "relaxed structure and ground state", "method": {"name": "revPBE", "program": "dft", "in_general": "The crystal is relaxed with density functional theory in a plane-wave PAW code, using revPBE, a GGA functional, with spin. DFT starts from a learned potential's guess (PET-MAD or PET-OMat) where that lies near the starting structure, and from the starting structure too where the guess goes far. A few collinear magnetic orders are tried wherever a moment survives, and the relaxation keeps the starting symmetry unless such an order lowers it. All this is at 0 K, for perfectly ordered crystals, without zero-point energy, spin–orbit coupling, a Hubbard U or long-range dispersion forces."}, "structure": {"origin_choice": 2, "cell": {"a": 4.459, "c": 11.073}, "sites": [["La", "2c", 0.25, 0.25, 0.2609], ["Ag", "2a", 0.75, 0.25, 0], ["Sb", "2b", 0.75, 0.25, 0.5], ["Sb", "2c", 0.25, 0.25, 0.8289]], "relaxed_in": "revPBE", "starting_structure": "a calculated one from the Materials Project", "before_relaxation": {"space_group": "P4/nmm", "origin_choice": 2, "cell": {"a": 4.403, "c": 11.067}, "sites": [["La", "2c", 0.25, 0.25, 0.263], ["Ag", "2a", 0.75, 0.25, 0], ["Sb", "2b", 0.75, 0.25, 0.5], ["Sb", "2c", 0.25, 0.25, 0.8333]]}}, "values": {"volume_Å3_per_atom": 27.51, "density_g_per_cm3": 7.4, "formation_energy_eV_per_atom": -0.735, "band_gap_eV": 0.0, "magnetic_order": "none"}, "notes_on_the_results": {"notes": ["Relaxed LaAgSb₂: space group P4/nmm, 8 atoms in the primitive cell, 27.51 Å³ per atom, 7.40 g/cm³", "Neighbours: La has 8 Sb (4 at 3.31 and 4 at 3.46 Å) and 4 Ag at 3.65 Å [distorted cuboctahedron]. Ag has 4 Sb at 2.93 Å, 4 Ag at 3.15 Å and 4 La at 3.65 Å. Sb1 has 4 Sb at 3.15 Å and 4 La at 3.46 Å. Sb2 has 4 Ag at 2.93 Å and 4 La at 3.31 Å.", "Formation energy: −0.735 eV per atom, from double hcp La (space group P6_3/mmc), fcc Ag (space group Fm-3m) and rhombohedral Sb (space group R-3m).", "Magnetism: no moments. No lower state came from starting with parallel spins.", "Band gap (revPBE): none, so it is a metal. Its electrons could fill whole bands, but these overlap the next by at least 0.77 eV. The density of states at the Fermi level, averaged over about 0.1 eV, is 0.28 per eV per atom."]}, "run_times": {"this_calculation": ["revPBE single point, 5 runs (8 atoms): from 5 s (144 k-points, light settings) to 20 s (144 k-points, spin-polarised, light settings) on 4 vCPUs, summing to 47 s.", "revPBE relaxation, 2 runs (8 atoms): 12 s (196 k-points, 5 steps) and 14 s (384 k-points, 4 steps) on 4 vCPUs (AMD EPYC).", "revPBE single point with band energies, 3 runs (8 atoms, 196 k-points): from 6 s (bands at 7 k-points) to 13 s (bands at 121 k-points) on 4 vCPUs (AMD EPYC), summing to 26 s.", "revPBE single point with band energies (8 atoms, 196 k-points, bands at 334 k-points): 8 s on 16 vCPUs (AMD EPYC).", "Together these used 8.7 vCPU-minutes."]}}